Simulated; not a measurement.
{"material": "amorphous Ga₀.₈La₀.₂O₀.₉₁N₀.₃₉ on GaN", "family": "amorphous insulators on GaN and silicon carbide", "design": {"channel": "GaN", "host": "Ga", "guest": "La", "share": 0.2, "nitrogen": 0.3}, "what": "one periodic stack of amorphous Ga₀.₈La₀.₂O₀.₉₁N₀.₃₉ and GaN(0001), with two interfaces", "formula": "Ga164La11H18N143O57", "method": "Quenched from the melt with the learned potential PET-MAD, and partly relaxed in r²SCAN with the channel's inner planes held. The barriers use this stack's line-up, HSE06 edges for the channel, and dielectric-dependent PBE0 edges for the vibrating glass. The channel is two mirrored halves, whose backs are capped with hydrogen and face each other across a gap.", "check_against_measurements": {"summary": "Barriers for holes were compared with 18 photoemission values from three groups, mostly of simple oxides on GaN. A change of insulator within one group's values was 0.63 eV off, against 1.03 eV for predicting no change, but among the metal oxides alone it was hardly better than predicting no change. Barriers for electrons failed the same check (1.6 eV off, no better than no change), and oxynitrides, the interface's own dipole and the other properties are unchecked.", "properties": {"barrier for holes": {"bar": "missed, with an error in a change of 0.63 eV, where 0.5 was allowed and predicting no change gives 1.03", "least_change_taken_as_resolved": "0.65 eV"}}, "failed": {"barrier for electrons": "an error in a change of 1.63 eV, against a bar of 0.50 and 1.60 for predicting no change"}}, "known_limit": "Against 12 measured cases on GaN and SiC, ten of this method's conduction edges were within about 0.8 eV, as often high as low. MgO's was about 3 eV too low, and that of an oxide of Al and Ti 1.5 eV too high. So a change in the barrier for electrons between insulators was no better than predicting none.", "caveats": ["By our own rule, a cell is partly crystallised if its cations' strongest Bragg peak is over half a perfect crystal's. Glassy ones have 0.15 to 0.4 of it, and some lie between.", "The hybrid's gaps of these glasses can miss those of real films by about 2 eV either way. Silica's is 9.9 eV against a measured 8.9 (Afanas'ev and Stesmans, 2000), and MgO's barriers on GaN are 2.3 eV for holes and 0.1 for electrons, against a measured 1.2 and 2.8 (Supardan and colleagues, 2019)."], "against_photoemission": "This very pair wasn't compared. In the check's Ga₂O₃ on GaN, the insulator's conduction edge over the channel's valence edge is 0.38 eV below one group's measured value, and the barrier for holes is within 0.1 eV of one group's measured value. Nitrogen moves the valence edge, and this design may miss by another amount.", "quench_ps": 13.8, "partly_crystallised": false, "strongest_bragg_peak_of_the_cations": 0.234, "barriers_ev": {"electrons": 0.452, "holes": -0.005}, "r2scan_gap_at_one_k_point_ev": 1.664, "largest_force_left_ev_angstrom": 0.095, "structure_from_learned_potential": {"lattice_angstrom": [[9.567, 5.524, 0.0], [-9.567, 5.524, 0.0], [0.0, 0.0, 47.852]], "sites_fractional": [["Ga", 0.0015, 0.4918, 0.5846], ["Ga", 0.1658, 0.8273, 0.5886], ["Ga", 0.0083, 0.9984, 0.5897], ["Ga", 0.1779, 0.3301, 0.5862], ["Ga", 0.3368, 0.663, 0.5885], ["Ga", 0.3344, 0.1577, 0.5831], ["Ga", 0.5071, 0.4999, 0.5846], ["Ga", 0.6713, 0.8331, 0.5863], ["Ga", 0.4972, 0.9937, 0.5864], ["Ga", 0.6667, 0.3285, 0.5829], ["Ga", 0.8359, 0.6596, 0.5885], ["Ga", 0.8399, 0.1647, 0.5862], ["N", 0.1696, 0.6627, 0.5739], ["N", 0.3304, 0.9896, 0.572], ["N", 0.1685, 0.1622, 0.5725], ["N", 0.3388, 0.5003, 0.5731], ["N", 0.5022, 0.8293, 0.5736], ["N", 0.5003, 0.3296, 0.5713], ["N", 0.6742, 0.6672, 0.5735], ["N", 0.8404, 0.9992, 0.574], ["N", 0.6693, 0.1594, 0.5733], ["N", 0.8356, 0.496, 0.5721], ["N", 0.0003, 0.8283, 0.5746], ["N", 0.0077, 0.3275, 0.5731], ["Ga", 0.1679, 0.6673, 0.5327], ["Ga", 0.3323, 0.9976, 0.5317], ["Ga", 0.1657, 0.1656, 0.532], ["Ga", 0.3337, 0.5007, 0.5322], ["Ga", 0.5, 0.8324, 0.5326], ["Ga", 0.4996, 0.333, 0.531], ["Ga", 0.6686, 0.6673, 0.5323], ["Ga", 0.835, 0.9999, 0.5327], ["Ga", 0.6668, 0.1647, 0.532], ["Ga", 0.834, 0.5008, 0.5316], ["Ga", 0.0002, 0.8329, 0.5333], ["Ga", 0.0011, 0.3323, 0.5319], ["N", 0.0, 0.5, 0.5187], ["N", 0.1667, 0.8333, 0.5187], ["N", 0.0, 0.0, 0.5187], ["N", 0.1667, 0.3333, 0.5187], ["N", 0.3333, 0.6667, 0.5187], ["N", 0.3333, 0.1667, 0.5187], ["N", 0.5, 0.5, 0.5187], ["N", 0.6667, 0.8333, 0.5187], ["N", 0.5, 0.0, 0.5187], ["N", 0.6667, 0.3333, 0.5187], ["N", 0.8333, 0.6667, 0.5187], ["N", 0.8333, 0.1667, 0.5187], ["Ga", 0.0, 0.5, 0.4778], ["Ga", 0.1667, 0.8333, 0.4778], ["Ga", 0.0, 0.0, 0.4778], ["Ga", 0.1667, 0.3333, 0.4778], ["Ga", 0.3333, 0.6667, 0.4778], ["Ga", 0.3333, 0.1667, 0.4778], ["Ga", 0.5, 0.5, 0.4778], ["Ga", 0.6667, 0.8333, 0.4778], ["Ga", 0.5, 0.0, 0.4778], ["Ga", 0.6667, 0.3333, 0.4778], ["Ga", 0.8333, 0.6667, 0.4778], ["Ga", 0.8333, 0.1667, 0.4778], ["N", 0.1667, 0.6667, 0.4644], ["N", 0.3333, 1.0, 0.4644], ["N", 0.1667, 0.1667, 0.4644], ["N", 0.3333, 0.5, 0.4644], ["N", 0.5, 0.8333, 0.4644], ["N", 0.5, 0.3333, 0.4644], ["N", 0.6667, 0.6667, 0.4644], ["N", 0.8333, 1.0, 0.4644], ["N", 0.6667, 0.1667, 0.4644], ["N", 0.8333, 0.5, 0.4644], ["N", 0.0, 0.8333, 0.4644], ["N", 1.0, 0.3333, 0.4644], ["Ga", 0.1667, 0.6667, 0.4235], ["Ga", 0.3333, 1.0, 0.4235], ["Ga", 0.1667, 0.1667, 0.4235], ["Ga", 0.3333, 0.5, 0.4235], ["Ga", 0.5, 0.8333, 0.4235], ["Ga", 0.5, 0.3333, 0.4235], ["Ga", 0.6667, 0.6667, 0.4235], ["Ga", 0.8333, 1.0, 0.4235], ["Ga", 0.6667, 0.1667, 0.4235], ["Ga", 0.8333, 0.5, 0.4235], ["Ga", 0.0, 0.8333, 0.4235], ["Ga", 1.0, 0.3333, 0.4235], ["N", 0.0, 0.5, 0.4101], ["N", 0.1667, 0.8333, 0.4101], ["N", 0.0, 0.0, 0.4101], ["N", 0.1667, 0.3333, 0.4101], ["N", 0.3333, 0.6667, 0.4101], ["N", 0.3333, 0.1667, 0.4101], ["N", 0.5, 0.5, 0.4101], ["N", 0.6667, 0.8333, 0.4101], ["N", 0.5, 0.0, 0.4101], ["N", 0.6667, 0.3333, 0.4101], ["N", 0.8333, 0.6667, 0.4101], ["N", 0.8333, 0.1667, 0.4101], ["Ga", 0.0, 0.5, 0.3692], ["Ga", 0.1667, 0.8333, 0.3692], ["Ga", 0.0, 0.0, 0.3692], ["Ga", 0.1667, 0.3333, 0.3692], ["Ga", 0.3333, 0.6667, 0.3692], ["Ga", 0.3333, 0.1667, 0.3692], ["Ga", 0.5, 0.5, 0.3692], ["Ga", 0.6667, 0.8333, 0.3692], ["Ga", 0.5, 0.0, 0.3692], ["Ga", 0.6667, 0.3333, 0.3692], ["Ga", 0.8333, 0.6667, 0.3692], ["Ga", 0.8333, 0.1667, 0.3692], ["N", 0.1667, 0.6667, 0.3559], ["N", 0.3333, 1.0, 0.3559], ["N", 0.1667, 0.1667, 0.3559], ["N", 0.3333, 0.5, 0.3559], ["N", 0.5, 0.8333, 0.3559], ["N", 0.5, 0.3333, 0.3559], ["N", 0.6667, 0.6667, 0.3559], ["N", 0.8333, 1.0, 0.3559], ["N", 0.6667, 0.1667, 0.3559], ["N", 0.8333, 0.5, 0.3559], ["N", 0.0, 0.8333, 0.3559], ["N", 1.0, 0.3333, 0.3559], ["H", 0.3333, 1.0, 0.3345], ["H", 0.1667, 0.1667, 0.3345], ["H", 0.3333, 0.5, 0.3345], ["H", 0.5, 0.8333, 0.3345], ["H", 0.6667, 0.6667, 0.3345], ["H", 0.6667, 0.1667, 0.3345], ["H", 0.8333, 0.5, 0.3345], ["H", 0.0, 0.8333, 0.3345], ["H", 1.0, 0.3333, 0.3345], ["Ga", 0.0043, 0.501, 0.9993], ["Ga", 0.1673, 0.8387, 0.003], ["Ga", 0.0051, 0.0106, 0.9988], ["Ga", 0.1684, 0.3387, 0.9977], ["Ga", 0.3346, 0.6747, 0.0024], ["Ga", 0.3357, 0.1782, 0.9988], ["Ga", 0.4985, 0.5032, 0.0032], ["Ga", 0.662, 0.8295, 0.9969], ["Ga", 0.4981, 0.0071, 0.0013], ["Ga", 0.6715, 0.3453, 0.0], ["Ga", 0.837, 0.6677, 0.0011], ["Ga", 0.8292, 0.1698, 0.9991], ["N", 0.1656, 0.67, 0.0144], ["N", 0.3323, 0.0082, 0.0139], ["N", 0.1692, 0.1754, 0.0129], ["N", 0.3307, 0.5047, 0.0138], ["N", 0.5041, 0.8405, 0.0134], ["N", 0.5025, 0.338, 0.0144], ["N", 0.6699, 0.6707, 0.013], ["N", 0.8292, 0.0003, 0.0108], ["N", 0.6664, 0.1737, 0.0134], ["N", 0.8403, 0.5043, 0.0139], ["N", 0.9992, 0.84, 0.0134], ["N", 0.9993, 0.3323, 0.0125], ["Ga", 0.1659, 0.6664, 0.0549], ["Ga", 0.3337, 0.0018, 0.0546], ["Ga", 0.1673, 0.1681, 0.0537], ["Ga", 0.3318, 0.4995, 0.0545], ["Ga", 0.5016, 0.8346, 0.0543], ["Ga", 0.5002, 0.3328, 0.0546], ["Ga", 0.6676, 0.6681, 0.0543], ["Ga", 0.8325, 0.9998, 0.053], ["Ga", 0.6672, 0.1679, 0.0542], ["Ga", 0.8343, 0.5001, 0.0545], ["Ga", 0.9996, 0.8347, 0.0544], ["Ga", 0.0003, 0.333, 0.0536], ["N", 0.0, 0.5, 0.0677], ["N", 0.1667, 0.8333, 0.0677], ["N", 0.0, 0.0, 0.0677], ["N", 0.1667, 0.3333, 0.0677], ["N", 0.3333, 0.6667, 0.0677], ["N", 0.3333, 0.1667, 0.0677], ["N", 0.5, 0.5, 0.0677], ["N", 0.6667, 0.8333, 0.0677], ["N", 0.5, 0.0, 0.0677], ["N", 0.6667, 0.3333, 0.0677], ["N", 0.8333, 0.6667, 0.0677], ["N", 0.8333, 0.1667, 0.0677], ["Ga", 0.0, 0.5, 0.1085], ["Ga", 0.1667, 0.8333, 0.1085], ["Ga", 0.0, 0.0, 0.1085], ["Ga", 0.1667, 0.3333, 0.1085], ["Ga", 0.3333, 0.6667, 0.1085], ["Ga", 0.3333, 0.1667, 0.1085], ["Ga", 0.5, 0.5, 0.1085], ["Ga", 0.6667, 0.8333, 0.1085], ["Ga", 0.5, 0.0, 0.1085], ["Ga", 0.6667, 0.3333, 0.1085], ["Ga", 0.8333, 0.6667, 0.1085], ["Ga", 0.8333, 0.1667, 0.1085], ["N", 0.1667, 0.6667, 0.1219], ["N", 0.3333, 1.0, 0.1219], ["N", 0.1667, 0.1667, 0.1219], ["N", 0.3333, 0.5, 0.1219], ["N", 0.5, 0.8333, 0.1219], ["N", 0.5, 0.3333, 0.1219], ["N", 0.6667, 0.6667, 0.1219], ["N", 0.8333, 1.0, 0.1219], ["N", 0.6667, 0.1667, 0.1219], ["N", 0.8333, 0.5, 0.1219], ["N", 0.0, 0.8333, 0.1219], ["N", 1.0, 0.3333, 0.1219], ["Ga", 0.1667, 0.6667, 0.1628], ["Ga", 0.3333, 1.0, 0.1628], ["Ga", 0.1667, 0.1667, 0.1628], ["Ga", 0.3333, 0.5, 0.1628], ["Ga", 0.5, 0.8333, 0.1628], ["Ga", 0.5, 0.3333, 0.1628], ["Ga", 0.6667, 0.6667, 0.1628], ["Ga", 0.8333, 1.0, 0.1628], ["Ga", 0.6667, 0.1667, 0.1628], ["Ga", 0.8333, 0.5, 0.1628], ["Ga", 0.0, 0.8333, 0.1628], ["Ga", 1.0, 0.3333, 0.1628], ["N", 0.0, 0.5, 0.1762], ["N", 0.1667, 0.8333, 0.1762], ["N", 0.0, 0.0, 0.1762], ["N", 0.1667, 0.3333, 0.1762], ["N", 0.3333, 0.6667, 0.1762], ["N", 0.3333, 0.1667, 0.1762], ["N", 0.5, 0.5, 0.1762], ["N", 0.6667, 0.8333, 0.1762], ["N", 0.5, 0.0, 0.1762], ["N", 0.6667, 0.3333, 0.1762], ["N", 0.8333, 0.6667, 0.1762], ["N", 0.8333, 0.1667, 0.1762], ["Ga", 0.0, 0.5, 0.2171], ["Ga", 0.1667, 0.8333, 0.2171], ["Ga", 0.0, 0.0, 0.2171], ["Ga", 0.1667, 0.3333, 0.2171], ["Ga", 0.3333, 0.6667, 0.2171], ["Ga", 0.3333, 0.1667, 0.2171], ["Ga", 0.5, 0.5, 0.2171], ["Ga", 0.6667, 0.8333, 0.2171], ["Ga", 0.5, 0.0, 0.2171], ["Ga", 0.6667, 0.3333, 0.2171], ["Ga", 0.8333, 0.6667, 0.2171], ["Ga", 0.8333, 0.1667, 0.2171], ["N", 0.1667, 0.6667, 0.2305], ["N", 0.3333, 1.0, 0.2305], ["N", 0.1667, 0.1667, 0.2305], ["N", 0.3333, 0.5, 0.2305], ["N", 0.5, 0.8333, 0.2305], ["N", 0.5, 0.3333, 0.2305], ["N", 0.6667, 0.6667, 0.2305], ["N", 0.8333, 1.0, 0.2305], ["N", 0.6667, 0.1667, 0.2305], ["N", 0.8333, 0.5, 0.2305], ["N", 0.0, 0.8333, 0.2305], ["N", 1.0, 0.3333, 0.2305], ["H", 0.3333, 1.0, 0.2518], ["H", 0.1667, 0.1667, 0.2518], ["H", 0.3333, 0.5, 0.2518], ["H", 0.5, 0.8333, 0.2518], ["H", 0.6667, 0.6667, 0.2518], ["H", 0.6667, 0.1667, 0.2518], ["H", 0.8333, 0.5, 0.2518], ["H", 0.0, 0.8333, 0.2518], ["H", 1.0, 0.3333, 0.2518], ["Ga", 0.4974, 0.8547, 0.9471], ["Ga", 0.4626, 0.1307, 0.6481], ["O", 0.6925, 0.1505, 0.8632], ["O", 0.6205, 0.1285, 0.666], ["La", 0.1988, 0.7678, 0.825], ["Ga", 0.2169, 0.5358, 0.9444], ["Ga", 0.2831, 0.2871, 0.8405], ["Ga", 0.0413, 0.6804, 0.9468], ["O", 0.4904, 0.0798, 0.7241], ["Ga", 0.0373, 0.6085, 0.8866], ["Ga", 0.3734, 0.3232, 0.6361], ["O", 0.7135, 0.42, 0.858], ["Ga", 0.7254, 0.299, 0.885], ["Ga", 0.6637, 0.4665, 0.647], ["La", 0.8638, 0.8608, 0.9358], ["O", 0.4853, 0.3039, 0.6623], ["O", 0.4818, 0.4854, 0.965], ["O", 0.8328, 0.6158, 0.6274], ["O", 0.9129, 0.8973, 0.7322], ["O", 0.856, 0.4126, 0.9111], ["N", 0.8961, 0.378, 0.7278], ["Ga", 0.7554, 0.2592, 0.6423], ["Ga", 0.1561, 0.7206, 0.7583], ["Ga", 0.3449, 0.9421, 0.7014], ["Ga", 0.2216, 0.6653, 0.698], ["O", 0.8538, 0.1728, 0.6282], ["O", 0.2795, 0.8771, 0.78], ["O", 0.6843, 0.852, 0.625], ["Ga", 0.7784, 0.5176, 0.9313], ["O", 0.2534, 0.0037, 0.9124], ["Ga", 0.3214, 0.6033, 0.7826], ["N", 0.591, 0.665, 0.7227], ["Ga", 0.0627, 0.3556, 0.7267], ["N", 0.9594, 0.6737, 0.757], ["O", 0.805, 0.1888, 0.9597], ["N", 0.0652, 0.5752, 0.6736], ["O", 0.8621, 0.6646, 0.962], ["O", 0.8271, 0.9287, 0.8363], ["Ga", 0.563, 0.4557, 0.8741], ["N", 0.9623, 0.6907, 0.9119], ["Ga", 0.7213, 0.8034, 0.7471], ["O", 0.0905, 0.9051, 0.8044], ["O", 0.8699, 0.6714, 0.8238], ["O", 0.3702, 0.7278, 0.8591], ["O", 0.522, 0.4936, 0.6233], ["Ga", 0.6624, 0.5505, 0.7111], ["Ga", 0.6383, 0.1826, 0.9474], ["O", 0.6989, 0.0701, 0.7991], ["O", 0.4757, 0.1554, 0.7792], ["Ga", 0.9449, 0.0059, 0.6999], ["O", 0.0179, 0.0319, 0.9606], ["Ga", 0.3186, 0.0123, 0.9483], ["N", 0.2312, 0.4961, 0.7075], ["La", 0.7215, 0.1204, 0.7069], ["O", 0.3031, 0.0171, 0.6701], ["Ga", 0.0015, 0.7891, 0.7195], ["O", 0.3103, 0.2221, 0.7416], ["O", 0.9872, 0.4636, 0.6228], ["Ga", 0.443, 0.6431, 0.8373], ["O", 0.583, 0.1942, 0.9108], ["O", 0.0362, 0.9171, 0.6859], ["O", 0.3654, 0.4804, 0.7659], ["O", 0.7842, 0.4043, 0.6667], ["N", 0.0211, 0.5203, 0.8518], ["Ga", 0.0005, 0.6242, 0.6407], ["O", 0.7149, 0.9726, 0.7435], ["O", 0.3308, 0.1504, 0.6217], ["O", 0.854, 0.6229, 0.7046], ["N", 0.0153, 0.0098, 0.6294], ["Ga", 0.3985, 0.5764, 0.7305], ["O", 0.4554, 0.7402, 0.8053], ["N", 0.6734, 0.3613, 0.9598], ["O", 0.6442, 0.4034, 0.7365], ["Ga", 0.2813, 0.0511, 0.7983], ["Ga", 0.8482, 0.9945, 0.6405], ["N", 0.0327, 0.5118, 0.9592], ["La", 0.6238, 0.2059, 0.8182], ["O", 0.1619, 0.811, 0.8713], ["Ga", 0.1244, 0.95, 0.6501], ["O", 0.3785, 0.7171, 0.7491], ["Ga", 0.1048, 0.4065, 0.845], ["N", 0.1433, 0.5799, 0.7858], ["Ga", 0.5425, 0.6154, 0.9369], ["Ga", 0.2568, 0.2898, 0.7712], ["O", 0.6305, 0.5692, 0.6737], ["Ga", 0.476, 0.2262, 0.7437], ["Ga", 0.7457, 0.7467, 0.8245], ["O", 0.9844, 0.2774, 0.8185], ["La", 0.8879, 0.097, 0.869], ["Ga", 0.0763, 0.8806, 0.8939], ["N", 0.3907, 0.8141, 0.6807], ["O", 0.1715, 0.5984, 0.9093], ["La", 0.5107, 0.9384, 0.7698], ["O", 0.3447, 0.6707, 0.6277], ["N", 0.3386, 0.1861, 0.9585], ["N", 0.6328, 0.801, 0.955], ["N", 0.2406, 0.1995, 0.805], ["Ga", 0.8666, 0.505, 0.8296], ["O", 0.7838, 0.9585, 0.6778], ["O", 0.6472, 0.308, 0.6212], ["Ga", 0.3533, 0.6902, 0.8958], ["O", 0.2878, 0.4698, 0.83], ["La", 0.4162, 0.0238, 0.8788], ["O", 0.3391, 0.6961, 0.9635], ["O", 0.4626, 0.8658, 0.9097], ["N", 0.183, 0.7947, 0.7206], ["O", 0.3773, 0.5641, 0.9177], ["Ga", 0.9334, 0.7667, 0.7867], ["Ga", 0.3264, 0.82, 0.6431], ["N", 0.6104, 0.5056, 0.915], ["N", 0.4026, 0.2858, 0.8683], ["La", 0.0966, 0.3863, 0.6575], ["La", 0.5516, 0.722, 0.6631], ["O", 0.1696, 0.3595, 0.9584], ["N", 0.9925, 0.988, 0.8967], ["O", 0.4603, 0.9843, 0.6244], ["O", 0.172, 0.8444, 0.9635], ["N", 0.4881, 0.0108, 0.9608], ["O", 0.9909, 0.1973, 0.7004], ["O", 0.5938, 0.6223, 0.8479], ["O", 0.0645, 0.2863, 0.7629], ["O", 0.1277, 0.2718, 0.8644], ["La", 0.1722, 0.2059, 0.9183], ["Ga", 0.999, 0.3926, 0.7884], ["La", 0.8944, 0.0542, 0.7914], ["Ga", 0.5033, 0.3467, 0.9466], ["N", 0.7752, 0.7938, 0.7849], ["Ga", 0.8309, 0.4719, 0.7556], ["Ga", 0.9404, 0.3365, 0.9377], ["O", 0.9758, 0.2373, 0.9124], ["O", 0.3772, 0.0167, 0.8296], ["Ga", 0.906, 0.4909, 0.6965], ["N", 0.828, 0.4027, 0.7936], ["N", 0.151, 0.8069, 0.6295], ["O", 0.2239, 0.345, 0.6256]]}, "structure_after_r2scan": {"lattice_angstrom": [[9.567, 5.524, 0.0], [-9.567, 5.524, 0.0], [0.0, 0.0, 47.852]], "sites_fractional": [["Ga", 0.0001, 0.491, 0.5848], ["Ga", 0.1634, 0.8263, 0.5888], ["Ga", 0.0055, 0.9974, 0.5896], ["Ga", 0.1755, 0.3294, 0.5864], ["Ga", 0.335, 0.6623, 0.5885], ["Ga", 0.3326, 0.157, 0.5832], ["Ga", 0.5048, 0.4987, 0.5847], ["Ga", 0.6687, 0.8318, 0.5865], ["Ga", 0.4947, 0.9926, 0.5866], ["Ga", 0.665, 0.3279, 0.5831], ["Ga", 0.8337, 0.6581, 0.5887], ["Ga", 0.8375, 0.1638, 0.5864], ["N", 0.168, 0.662, 0.5739], ["N", 0.3286, 0.9891, 0.572], ["N", 0.1668, 0.1618, 0.5725], ["N", 0.3369, 0.4993, 0.5731], ["N", 0.5004, 0.8289, 0.5735], ["N", 0.4988, 0.3287, 0.5713], ["N", 0.6724, 0.6661, 0.5736], ["N", 0.8379, 0.9984, 0.5739], ["N", 0.6674, 0.1587, 0.5733], ["N", 0.8342, 0.4949, 0.5722], ["N", 0.9981, 0.8273, 0.5746], ["N", 0.0057, 0.3263, 0.5731], ["Ga", 0.1678, 0.6673, 0.5329], ["Ga", 0.3321, 0.9976, 0.5318], ["Ga", 0.1656, 0.1657, 0.5321], ["Ga", 0.3335, 0.5006, 0.5323], ["Ga", 0.4997, 0.8324, 0.5327], ["Ga", 0.4995, 0.3329, 0.5311], ["Ga", 0.6686, 0.6672, 0.5325], ["Ga", 0.8348, 0.9999, 0.5328], ["Ga", 0.6666, 0.1646, 0.5321], ["Ga", 0.8339, 0.5007, 0.5318], ["Ga", 1.0, 0.8327, 0.5334], ["Ga", 0.001, 0.3322, 0.5321], ["N", 0.0, 0.5, 0.5187], ["N", 0.1667, 0.8333, 0.5187], ["N", 0.0, 0.0, 0.5187], ["N", 0.1667, 0.3333, 0.5187], ["N", 0.3333, 0.6667, 0.5187], ["N", 0.3333, 0.1667, 0.5187], ["N", 0.5, 0.5, 0.5187], ["N", 0.6667, 0.8333, 0.5187], ["N", 0.5, 0.0, 0.5187], ["N", 0.6667, 0.3333, 0.5187], ["N", 0.8333, 0.6667, 0.5187], ["N", 0.8333, 0.1667, 0.5187], ["Ga", 0.0, 0.5, 0.4778], ["Ga", 0.1667, 0.8333, 0.4778], ["Ga", 0.0, 0.0, 0.4778], ["Ga", 0.1667, 0.3333, 0.4778], ["Ga", 0.3333, 0.6667, 0.4778], ["Ga", 0.3333, 0.1667, 0.4778], ["Ga", 0.5, 0.5, 0.4778], ["Ga", 0.6667, 0.8333, 0.4778], ["Ga", 0.5, 0.0, 0.4778], ["Ga", 0.6667, 0.3333, 0.4778], ["Ga", 0.8333, 0.6667, 0.4778], ["Ga", 0.8333, 0.1667, 0.4778], ["N", 0.1667, 0.6667, 0.4644], ["N", 0.3333, 1.0, 0.4644], ["N", 0.1667, 0.1667, 0.4644], ["N", 0.3333, 0.5, 0.4644], ["N", 0.5, 0.8333, 0.4644], ["N", 0.5, 0.3333, 0.4644], ["N", 0.6667, 0.6667, 0.4644], ["N", 0.8333, 1.0, 0.4644], ["N", 0.6667, 0.1667, 0.4644], ["N", 0.8333, 0.5, 0.4644], ["N", 0.0, 0.8333, 0.4644], ["N", 1.0, 0.3333, 0.4644], ["Ga", 0.1667, 0.6667, 0.4235], ["Ga", 0.3333, 1.0, 0.4235], ["Ga", 0.1667, 0.1667, 0.4235], ["Ga", 0.3333, 0.5, 0.4235], ["Ga", 0.5, 0.8333, 0.4235], ["Ga", 0.5, 0.3333, 0.4235], ["Ga", 0.6667, 0.6667, 0.4235], ["Ga", 0.8333, 1.0, 0.4235], ["Ga", 0.6667, 0.1667, 0.4235], ["Ga", 0.8333, 0.5, 0.4235], ["Ga", 0.0, 0.8333, 0.4235], ["Ga", 1.0, 0.3333, 0.4235], ["N", 0.0, 0.5, 0.4101], ["N", 0.1667, 0.8333, 0.4101], ["N", 0.0, 0.0, 0.4101], ["N", 0.1667, 0.3333, 0.4101], ["N", 0.3333, 0.6667, 0.4101], ["N", 0.3333, 0.1667, 0.4101], ["N", 0.5, 0.5, 0.4101], ["N", 0.6667, 0.8333, 0.4101], ["N", 0.5, 0.0, 0.4101], ["N", 0.6667, 0.3333, 0.4101], ["N", 0.8333, 0.6667, 0.4101], ["N", 0.8333, 0.1667, 0.4101], ["Ga", 0.0, 0.5, 0.3692], ["Ga", 0.1667, 0.8333, 0.3692], ["Ga", 0.0, 0.0, 0.3692], ["Ga", 0.1667, 0.3333, 0.3692], ["Ga", 0.3333, 0.6667, 0.3692], ["Ga", 0.3333, 0.1667, 0.3692], ["Ga", 0.5, 0.5, 0.3692], ["Ga", 0.6667, 0.8333, 0.3692], ["Ga", 0.5, 0.0, 0.3692], ["Ga", 0.6667, 0.3333, 0.3692], ["Ga", 0.8333, 0.6667, 0.3692], ["Ga", 0.8333, 0.1667, 0.3692], ["N", 0.1667, 0.6667, 0.3559], ["N", 0.3333, 1.0, 0.3559], ["N", 0.1667, 0.1667, 0.3559], ["N", 0.3333, 0.5, 0.3559], ["N", 0.5, 0.8333, 0.3559], ["N", 0.5, 0.3333, 0.3559], ["N", 0.6667, 0.6667, 0.3559], ["N", 0.8333, 1.0, 0.3559], ["N", 0.6667, 0.1667, 0.3559], ["N", 0.8333, 0.5, 0.3559], ["N", 0.0, 0.8333, 0.3559], ["N", 1.0, 0.3333, 0.3559], ["H", 0.3333, 1.0, 0.3345], ["H", 0.1667, 0.1667, 0.3345], ["H", 0.3333, 0.5, 0.3345], ["H", 0.5, 0.8333, 0.3345], ["H", 0.6667, 0.6667, 0.3345], ["H", 0.6667, 0.1667, 0.3345], ["H", 0.8333, 0.5, 0.3345], ["H", 0.0, 0.8333, 0.3345], ["H", 1.0, 0.3333, 0.3345], ["Ga", 0.0025, 0.5009, 0.9991], ["Ga", 0.1658, 0.8387, 0.0027], ["Ga", 0.0039, 0.0108, 0.9986], ["Ga", 0.1675, 0.3394, 0.9977], ["Ga", 0.333, 0.6749, 0.0022], ["Ga", 0.3343, 0.1786, 0.9985], ["Ga", 0.4974, 0.5037, 0.0031], ["Ga", 0.6599, 0.8295, 0.9965], ["Ga", 0.4966, 0.0076, 0.001], ["Ga", 0.6699, 0.346, 0.9996], ["Ga", 0.8358, 0.668, 0.001], ["Ga", 0.8277, 0.1704, 0.9988], ["N", 0.1641, 0.6701, 0.0143], ["N", 0.3308, 0.0082, 0.0139], ["N", 0.168, 0.1757, 0.0129], ["N", 0.3299, 0.5054, 0.0139], ["N", 0.5027, 0.8409, 0.0133], ["N", 0.501, 0.3383, 0.0144], ["N", 0.6689, 0.6713, 0.013], ["N", 0.8279, 0.0009, 0.0107], ["N", 0.6652, 0.1742, 0.0133], ["N", 0.8388, 0.5044, 0.0139], ["N", 0.9984, 0.8404, 0.0134], ["N", 0.9982, 0.3326, 0.0124], ["Ga", 0.1657, 0.6664, 0.0547], ["Ga", 0.3334, 0.0019, 0.0544], ["Ga", 0.1672, 0.1682, 0.0537], ["Ga", 0.3316, 0.4996, 0.0545], ["Ga", 0.5015, 0.8347, 0.0541], ["Ga", 0.5, 0.3328, 0.0545], ["Ga", 0.6676, 0.6682, 0.0541], ["Ga", 0.8321, 0.9998, 0.0528], ["Ga", 0.667, 0.1681, 0.054], ["Ga", 0.8342, 0.5001, 0.0543], ["Ga", 0.9995, 0.8347, 0.0542], ["Ga", 0.0, 0.333, 0.0535], ["N", 0.0, 0.5, 0.0677], ["N", 0.1667, 0.8333, 0.0677], ["N", 0.0, 0.0, 0.0677], ["N", 0.1667, 0.3333, 0.0677], ["N", 0.3333, 0.6667, 0.0677], ["N", 0.3333, 0.1667, 0.0677], ["N", 0.5, 0.5, 0.0677], ["N", 0.6667, 0.8333, 0.0677], ["N", 0.5, 0.0, 0.0677], ["N", 0.6667, 0.3333, 0.0677], ["N", 0.8333, 0.6667, 0.0677], ["N", 0.8333, 0.1667, 0.0677], ["Ga", 0.0, 0.5, 0.1085], ["Ga", 0.1667, 0.8333, 0.1085], ["Ga", 0.0, 0.0, 0.1085], ["Ga", 0.1667, 0.3333, 0.1085], ["Ga", 0.3333, 0.6667, 0.1085], ["Ga", 0.3333, 0.1667, 0.1085], ["Ga", 0.5, 0.5, 0.1085], ["Ga", 0.6667, 0.8333, 0.1085], ["Ga", 0.5, 0.0, 0.1085], ["Ga", 0.6667, 0.3333, 0.1085], ["Ga", 0.8333, 0.6667, 0.1085], ["Ga", 0.8333, 0.1667, 0.1085], ["N", 0.1667, 0.6667, 0.1219], ["N", 0.3333, 1.0, 0.1219], ["N", 0.1667, 0.1667, 0.1219], ["N", 0.3333, 0.5, 0.1219], ["N", 0.5, 0.8333, 0.1219], ["N", 0.5, 0.3333, 0.1219], ["N", 0.6667, 0.6667, 0.1219], ["N", 0.8333, 1.0, 0.1219], ["N", 0.6667, 0.1667, 0.1219], ["N", 0.8333, 0.5, 0.1219], ["N", 0.0, 0.8333, 0.1219], ["N", 1.0, 0.3333, 0.1219], ["Ga", 0.1667, 0.6667, 0.1628], ["Ga", 0.3333, 1.0, 0.1628], ["Ga", 0.1667, 0.1667, 0.1628], ["Ga", 0.3333, 0.5, 0.1628], ["Ga", 0.5, 0.8333, 0.1628], ["Ga", 0.5, 0.3333, 0.1628], ["Ga", 0.6667, 0.6667, 0.1628], ["Ga", 0.8333, 1.0, 0.1628], ["Ga", 0.6667, 0.1667, 0.1628], ["Ga", 0.8333, 0.5, 0.1628], ["Ga", 0.0, 0.8333, 0.1628], ["Ga", 1.0, 0.3333, 0.1628], ["N", 0.0, 0.5, 0.1762], ["N", 0.1667, 0.8333, 0.1762], ["N", 0.0, 0.0, 0.1762], ["N", 0.1667, 0.3333, 0.1762], ["N", 0.3333, 0.6667, 0.1762], ["N", 0.3333, 0.1667, 0.1762], ["N", 0.5, 0.5, 0.1762], ["N", 0.6667, 0.8333, 0.1762], ["N", 0.5, 0.0, 0.1762], ["N", 0.6667, 0.3333, 0.1762], ["N", 0.8333, 0.6667, 0.1762], ["N", 0.8333, 0.1667, 0.1762], ["Ga", 0.0, 0.5, 0.2171], ["Ga", 0.1667, 0.8333, 0.2171], ["Ga", 0.0, 0.0, 0.2171], ["Ga", 0.1667, 0.3333, 0.2171], ["Ga", 0.3333, 0.6667, 0.2171], ["Ga", 0.3333, 0.1667, 0.2171], ["Ga", 0.5, 0.5, 0.2171], ["Ga", 0.6667, 0.8333, 0.2171], ["Ga", 0.5, 0.0, 0.2171], ["Ga", 0.6667, 0.3333, 0.2171], ["Ga", 0.8333, 0.6667, 0.2171], ["Ga", 0.8333, 0.1667, 0.2171], ["N", 0.1667, 0.6667, 0.2305], ["N", 0.3333, 1.0, 0.2305], ["N", 0.1667, 0.1667, 0.2305], ["N", 0.3333, 0.5, 0.2305], ["N", 0.5, 0.8333, 0.2305], ["N", 0.5, 0.3333, 0.2305], ["N", 0.6667, 0.6667, 0.2305], ["N", 0.8333, 1.0, 0.2305], ["N", 0.6667, 0.1667, 0.2305], ["N", 0.8333, 0.5, 0.2305], ["N", 0.0, 0.8333, 0.2305], ["N", 1.0, 0.3333, 0.2305], ["H", 0.3333, 1.0, 0.2518], ["H", 0.1667, 0.1667, 0.2518], ["H", 0.3333, 0.5, 0.2518], ["H", 0.5, 0.8333, 0.2518], ["H", 0.6667, 0.6667, 0.2518], ["H", 0.6667, 0.1667, 0.2518], ["H", 0.8333, 0.5, 0.2518], ["H", 0.0, 0.8333, 0.2518], ["H", 1.0, 0.3333, 0.2518], ["Ga", 0.4928, 0.8548, 0.9468], ["Ga", 0.4542, 0.1262, 0.6485], ["O", 0.6889, 0.1518, 0.8629], ["O", 0.6113, 0.1229, 0.6661], ["La", 0.2011, 0.7643, 0.8249], ["Ga", 0.2124, 0.5352, 0.9444], ["Ga", 0.2763, 0.2843, 0.8403], ["Ga", 0.0386, 0.6803, 0.9464], ["O", 0.4816, 0.0774, 0.724], ["Ga", 0.0352, 0.611, 0.8861], ["Ga", 0.3677, 0.3204, 0.6364], ["O", 0.708, 0.4211, 0.8586], ["Ga", 0.7206, 0.2987, 0.8849], ["Ga", 0.6579, 0.4628, 0.647], ["La", 0.8585, 0.859, 0.9355], ["O", 0.4788, 0.3002, 0.6625], ["O", 0.4815, 0.4865, 0.9651], ["O", 0.8279, 0.6115, 0.6273], ["O", 0.9042, 0.8946, 0.7319], ["O", 0.8501, 0.4112, 0.9112], ["N", 0.89, 0.3766, 0.7282], ["Ga", 0.747, 0.253, 0.6426], ["Ga", 0.1438, 0.7176, 0.7585], ["Ga", 0.3358, 0.9372, 0.7015], ["Ga", 0.2139, 0.6608, 0.6984], ["O", 0.8464, 0.1691, 0.628], ["O", 0.2699, 0.8749, 0.7796], ["O", 0.6794, 0.8498, 0.6249], ["Ga", 0.7749, 0.5182, 0.9307], ["O", 0.245, 0.0016, 0.9125], ["Ga", 0.3137, 0.6021, 0.7818], ["N", 0.5845, 0.6621, 0.7222], ["Ga", 0.055, 0.3522, 0.727], ["N", 0.9483, 0.6717, 0.7571], ["O", 0.8014, 0.1892, 0.9596], ["N", 0.0582, 0.5716, 0.6738], ["O", 0.86, 0.6644, 0.9621], ["O", 0.8134, 0.9266, 0.8365], ["Ga", 0.5561, 0.4527, 0.8739], ["N", 0.9571, 0.6898, 0.9118], ["Ga", 0.714, 0.8007, 0.7469], ["O", 0.0835, 0.8979, 0.8058], ["O", 0.8553, 0.6661, 0.8235], ["O", 0.3599, 0.7201, 0.8591], ["O", 0.5169, 0.4883, 0.6231], ["Ga", 0.6555, 0.5472, 0.7108], ["Ga", 0.6342, 0.1826, 0.9471], ["O", 0.6864, 0.069, 0.7981], ["O", 0.4661, 0.1523, 0.7789], ["Ga", 0.937, 0.0035, 0.6999], ["O", 0.0153, 0.0296, 0.9605], ["Ga", 0.3147, 0.012, 0.948], ["N", 0.2234, 0.4915, 0.7077], ["La", 0.7155, 0.1228, 0.7074], ["O", 0.2948, 0.0129, 0.6703], ["Ga", 0.9923, 0.7853, 0.7197], ["O", 0.3024, 0.2227, 0.7412], ["O", 0.9848, 0.4621, 0.6228], ["Ga", 0.4341, 0.6389, 0.8369], ["O", 0.5781, 0.1939, 0.9108], ["O", 0.0271, 0.914, 0.6857], ["O", 0.358, 0.4776, 0.7661], ["O", 0.7786, 0.3987, 0.6669], ["N", 0.0152, 0.5188, 0.8517], ["Ga", 0.9959, 0.6206, 0.6409], ["O", 0.7077, 0.9709, 0.7431], ["O", 0.3263, 0.1488, 0.6216], ["O", 0.8467, 0.6198, 0.7043], ["N", 0.0089, 0.0059, 0.6292], ["Ga", 0.3915, 0.5711, 0.7303], ["O", 0.4427, 0.7389, 0.8054], ["N", 0.6702, 0.3613, 0.9596], ["O", 0.6357, 0.4001, 0.7364], ["Ga", 0.2709, 0.0455, 0.7987], ["Ga", 0.8427, 0.9928, 0.6405], ["N", 0.0295, 0.5115, 0.959], ["La", 0.6171, 0.2073, 0.8176], ["O", 0.156, 0.8102, 0.871], ["Ga", 0.1164, 0.9452, 0.6503], ["O", 0.3732, 0.7138, 0.7485], ["Ga", 0.0991, 0.4055, 0.8449], ["N", 0.1355, 0.5773, 0.7854], ["Ga", 0.5369, 0.6143, 0.9368], ["Ga", 0.2478, 0.2868, 0.7714], ["O", 0.6237, 0.5654, 0.6734], ["Ga", 0.4665, 0.2239, 0.7436], ["Ga", 0.7362, 0.7455, 0.8244], ["O", 0.9761, 0.2744, 0.8189], ["La", 0.8845, 0.0983, 0.8683], ["Ga", 0.0698, 0.8795, 0.8935], ["N", 0.3816, 0.8093, 0.6809], ["O", 0.167, 0.602, 0.9097], ["La", 0.5, 0.9367, 0.7685], ["O", 0.3416, 0.6698, 0.6275], ["N", 0.3371, 0.1862, 0.9583], ["N", 0.628, 0.8004, 0.9549], ["N", 0.2349, 0.1961, 0.8049], ["Ga", 0.8605, 0.505, 0.8299], ["O", 0.7769, 0.9573, 0.6777], ["O", 0.6433, 0.3057, 0.6212], ["Ga", 0.3476, 0.6896, 0.8959], ["O", 0.2798, 0.4655, 0.8294], ["La", 0.4092, 0.0277, 0.8783], ["O", 0.3358, 0.6954, 0.9635], ["O", 0.4567, 0.8658, 0.9095], ["N", 0.1733, 0.7904, 0.7206], ["O", 0.3717, 0.5633, 0.9178], ["Ga", 0.9255, 0.7644, 0.7874], ["Ga", 0.321, 0.8167, 0.6433], ["N", 0.6045, 0.5041, 0.9149], ["N", 0.3965, 0.2813, 0.868], ["La", 0.0906, 0.3825, 0.6583], ["La", 0.5495, 0.7238, 0.6641], ["O", 0.1704, 0.3609, 0.9587], ["N", 0.9838, 0.9853, 0.8967], ["O", 0.4539, 0.9818, 0.6243], ["O", 0.1698, 0.8437, 0.9634], ["N", 0.4847, 0.0111, 0.9607], ["O", 0.982, 0.1952, 0.7002], ["O", 0.5843, 0.6191, 0.848], ["O", 0.0576, 0.2835, 0.7631], ["O", 0.1241, 0.2717, 0.8646], ["La", 0.1667, 0.2045, 0.9184], ["Ga", 0.9915, 0.3915, 0.7888], ["La", 0.8805, 0.0523, 0.7908], ["Ga", 0.5008, 0.3476, 0.9462], ["N", 0.7677, 0.7936, 0.7849], ["Ga", 0.823, 0.4698, 0.7559], ["Ga", 0.9348, 0.338, 0.9374], ["O", 0.975, 0.2412, 0.9125], ["O", 0.3713, 0.0149, 0.8297], ["Ga", 0.8992, 0.488, 0.6969], ["N", 0.8217, 0.4026, 0.7939], ["N", 0.1454, 0.8037, 0.6295], ["O", 0.2176, 0.3419, 0.6258]]}, "definitions": "The barrier for holes is the channel's valence edge less the insulator's, and that for electrons is the insulator's conduction edge less the channel's. By our own rule, the glass's valence edge passes over one filled level for every 20 anions, which in oxides usually puts it 0.2 to 0.7 eV under the highest, and with nitrogen can put it further. Its conduction edge passes over up to as many empty levels that are spread over fewer than ten atoms.", "run_times": ["r²SCAN and HSE06 on the channel's crystal (4 atoms): 11 s on 16 vCPUs (Intel Xeon).", "melt, quench and vibrations of the glass with PET-MAD, 6 runs (115 atoms): 2,557 to 3,181 s each on 4 vCPUs (AMD EPYC).", "r²SCAN relaxation of the glass in the DFT code, 6 runs (115 atoms): 214 to 681 s each on 16 vCPUs (Intel Xeon).", "levels of the glass in the DFT code, once with HSE06 and twice with dielectric-dependent PBE0, 6 runs (115 atoms): 589 to 1,550 s each on 16 vCPUs (Intel Xeon).", "melt and quench of the insulator on the channel with PET-MAD, 10 runs (303 atoms): 1,294 to 3,641 s each on 16 vCPUs (AMD EPYC).", "r²SCAN relaxation of the stack in the DFT code, 10 runs (393 atoms): 434 to 1,323 s each on 16 vCPUs (Intel Xeon)."]}